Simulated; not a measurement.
{"formula": "AgCuBr2", "space_group": "Cm", "property": "spin–orbit splittings at the band edges", "method": {"name": "r²SCAN with spin–orbit coupling", "program": "dft", "known_error": "In our tests on 11 semiconductors with no atom heavier than tellurium, r²SCAN's split-off energies were typically 5% under the measured ones (in Carrier and Wei, arXiv:cond-mat/0403409), while its gaps are usually too narrow, and its spin splittings have had only one test against measurement (Sakano et al., arXiv:1205.3005)."}, "notes": ["The bands, and so the gap, were made self-consistent with spin–orbit coupling, with no atom moved.", "Coordinates of k are in the reciprocal axes of the conventional cell.", "The remaining notes are on the crystal's structure and ground state.", "r²SCAN binds monovalent Cu in halides too weakly against divalent Cu and the metal, by 0.3 to 0.5 eV for each Cu atom in our tests against measurement. So it makes the real CuCl, CuBr and CuI unstable, and halides with less Cu too stable.", "r²SCAN+rVV10 puts Cu's and Ag's filled d levels too high, so such a compound's gap is typically 1 to 2 eV too narrow, and can close."], "caution": "Some of these results are doubtful; see the notes after them.", "structure": {"cell": {"a": 13.849, "b": 3.803, "c": 3.912, "beta": 97.38}, "sites": [["Ag", "2a", 0, 0, 0], ["Cu", "2a", 0.4373, 0, 0.4471], ["Br", "2a", 0.6007, 0, 0.6831], ["Br", "2a", 0.834, 0, 0.2951]], "relaxed_in": "r²SCAN+rVV10", "starting_structure": "a calculated one from the Alexandria database"}, "values": {"r²SCAN_gap_without_the_coupling_eV": 1.43, "r²SCAN_gap_with_the_coupling_eV": 1.42, "valence_top_at": "zone-boundary point k = (1, 0, 0)", "conduction_bottom_at": "Γ", "valence_spin_splitting_meV": 0, "valence_spin_splitting_coefficient_α_eV_Å": 0.12, "conduction_spin_splitting_meV": 0, "conduction_spin_splitting_coefficient_α_eV_Å": 0.05}, "ground_state": {"method": "r²SCAN+rVV10", "program": "dft", "energy_above_hull_meV_per_atom": 76, "magnetic_order": "none"}, "notes_on_the_results": {"notes": ["r²SCAN's gap with the coupling, 1.42 eV, is well under HSE06's with spin–orbit coupling, 2.39, which can make the spin splittings many times too large.", "Without the coupling, neither edge is a threefold level that lies clear of the other bands, so no split-off energy is given.", "Spins at the valence edge: the band's two branches lie within 1 meV of each other. Near the zone-boundary point k = (1, 0, 0) they part by 2αk, with a linear coefficient α of 0.12 eV Å along [0 1 0] and next to nothing across it. The spins keep mostly to one axis, along [2 0 3]. Their component along it makes up 100% of their squared length, with each direction of k weighted by its splitting squared. Rashba's pattern makes up 44% of the spins' squared length, with the same weights.", "Spins at the conduction edge: the band's two branches lie within 1 meV of each other. Near Γ they part by 2αk, with a linear coefficient α of 0.05 eV Å roughly along [0 0 1], under 0.05 along [0 1 0], and next to nothing at right angles to both. The spins keep mostly to one axis, along [0 1 0]. Their component along it makes up 91% of their squared length, with each direction of k weighted by its splitting squared. Rashba's pattern makes up 78% of the spins' squared length, with the same weights."]}, "run_times": {"this_property": ["r²SCAN single point, 2 runs (4 atoms): 4 s (100 k-points) and 18 s (400 k-points) on 4 vCPUs.", "r²SCAN single point with band energies, 2 runs (4 atoms, 100 k-points): 5 s (bands at 20 k-points) and 14 s (bands at 180 k-points) on 4 vCPUs.", "r²SCAN+SOC single point with band energies (4 atoms, 100 k-points, with a search for the band edges over many further k-points): 14 s on 16 vCPUs (Intel Xeon).", "Together these used 6.5 vCPU-minutes."]}}